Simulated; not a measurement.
{"formula": "Li2Cr2TiS6", "space_group": "C2/m", "property": "effective masses", "method": {"name": "r²SCAN without spin–orbit coupling or phonons, as the bare bands' conductivity masses, averaged over each edge's carriers at 300 K", "program": "The DFT code and BoltzTraP2 26.3.1"}, "notes": ["A carrier's mass is the harmonic mean over directions.", "The distance to the next band is the least at one k-point, among the states within 0.1 eV of the edge.", "The moments are held in their order, which a real crystal may have lost at 300 K. Another order, even of nearly the same energy, can halve or double a heavy mass.", "The remaining notes are on the crystal's structure and ground state.", "r²SCAN can choose the wrong magnetic order, or give one to a crystal that really has none."], "caution": "Some of these results are doubtful; see the notes after them.", "values": {"electron_mass_mₑ": 3.2, "electron_masses_by_direction_mₑ": {"along b": 2.3, "at 4° from the normal to the bc plane": 2.8, "at 4° from c": 6.6}, "electron_density_of_states_mass_mₑ": 5.3, "effective_density_of_conduction_states_at_300_K_per_cm3": 3.1e+20, "distance_to_the_next_conduction_band_of_its_spin_eV": 0.0, "hole_mass_mₑ": 1.0, "hole_masses_by_direction_mₑ": {"along b": 0.57, "along a": 1.0, "normal to the ab plane": 6.4}, "hole_density_of_states_mass_mₑ": 2.2, "effective_density_of_valence_states_at_300_K_per_cm3": 8.2e+19, "distance_to_the_next_valence_band_of_its_spin_eV": 0.0}, "structure": {"cell": {"a": 6.012, "b": 10.333, "c": 6.418, "beta": 108.09}, "sites": [["Li", "4g", 0, 0.1666, 0], ["Cr", "4h", 0, 0.3349, 0.5], ["Ti", "2c", 0, 0, 0.5], ["S", "4i", 0.2572, 0, 0.2733], ["S", "8j", 0.2419, 0.1693, 0.7229]], "relaxed_in": "r²SCAN", "starting_structure": "a calculated one from the Alexandria database"}, "ground_state": {"method": "r²SCAN", "program": "dft", "energy_above_hull_meV_per_atom": 7, "magnetic_order": "antiferromagnetic"}, "notes_on_the_results": {"notes": ["The magnetic cell is twice as large as the crystal's primitive cell. That folds the bands, so the next band can be the same one, brought from another wavevector.", "The remaining notes are on the crystal's structure and ground state.", "Without a U, the gap in r²SCAN of a compound with moments on an open d shell can be several times too narrow."], "on_the_method": {"known_error": "We have no test on magnets or on bands as narrow as its electrons', whose masses depend strongly on the functional, and whose real carriers often hop as small polarons."}}, "run_times": {"this_property": ["r²SCAN single point with band energies, 6 runs (22 atoms, 96 k-points, spin-polarised): from 28 s (bands at 292 k-points) to 1.9 min (bands at 320 k-points) on 16 vCPUs, summing to 6.2 min.", "BoltzTraP2, band interpolation and Boltzmann transport (22 atoms, 18 bands, 824 irreducible k-points): 28 s on 4 vCPUs (AMD EPYC).", "Together these used 1.7 vCPU-hours."]}}